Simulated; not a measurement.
{"formula": "Na2Cu2ZrS4", "space_group": "C2/m", "property": "self-trapping of a carrier as a small polaron", "of": {"carrier": "hole"}, "method": {"name": "r²SCAN supercell at one k-point, searched from several distortions in PBEsol, with the carrier's self-interaction avoided by taking its energy from an orbital of the distorted, neutral cell and its forces from a run with a twentieth of it, and corrected for the cell's size", "program": "VASP 6.6.1, with our DFT code for the permittivities, and pydefect 0.10.1 for the correction", "known_error": "In 34 cases in oxides and halides, of which only three were free holes, it agreed with measurement on whether a carrier traps itself."}, "notes": ["The remaining notes are on the crystal's structure and ground state.", "r²SCAN puts Cu's and Ag's filled d levels too high, so such a compound's gap is typically 0.6 to 1.1 eV too narrow, and can close."], "caution": "Some of these results are doubtful; see the notes after them.", "structure": {"cell": {"a": 13.676, "b": 3.728, "c": 7.068, "beta": 112.45}, "sites": [["Na", "4i", 0.138, 0, 0.5591], ["Cu", "4i", 0.32, 0, 0.0116], ["Zr", "2a", 0, 0, 0], ["S", "4i", 0.2045, 0, 0.2008], ["S", "4i", 0.4891, 0, 0.2469]], "relaxed_in": "r²SCAN", "starting_structure": "a calculated one from the Materials Project"}, "values": {"trapping_energy_eV": null}, "ground_state": {"method": "r²SCAN", "program": "our DFT code", "energy_above_hull_meV_per_atom": 1, "magnetic_order": "none"}, "notes_on_the_results": {"notes": ["The supercell has 54 atoms, and its images lie 9.5 Å apart. In that cell, at one mean-value k-point, away from Γ, VASP relaxed seven starting distortions with PBEsol. In r²SCAN, at that k-point, the undistorted cell's highest filled orbital is 58% on Cu and 41% on S, counting only what lies within spheres about the atoms. The hole's level is the energy of the highest filled orbital of the distorted, neutral cell.", "Self-trapping energy: not settled, since from one starting structure its level reached the other band edge, which a semilocal gap puts too near, and the method can't follow it there."]}, "run_times": {"this_property": ["Our DFT code, r²SCAN single point (9 atoms, 60 k-points): 8 s on 4 vCPUs (Intel Xeon).", "Our DFT code, r²SCAN DFPT permittivity and Born charges with their ground state (9 atoms, 60 k-points): 48 s on 16 vCPUs (AMD EPYC).", "Our DFT code, r²SCAN DFPT Γ-point phonons with their ground state (9 atoms, 60 k-points): 7.0 min on 16 vCPUs (Intel Xeon)."]}}